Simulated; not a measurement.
{"formula": "ScIr", "space_group": "Pm-3m", "property": "surface energy and work function", "of": {"face": "(1 1 1)", "terminations": ["Ir, with Sc at 0.93 Å beneath it as cut", "Sc, with Ir at 0.93 Å beneath it as cut"]}, "method": {"name": "r²SCAN on a slab", "program": "dft", "known_error": "In our r²SCAN tests, work functions were 0.2 eV too low on average and up to 0.7 (37 faces of 16 crystals), and five elements' mean surface energies within 21% of measurement; compounds' are untested."}, "notes": ["The surface stress is rough: in our test on one face of a metal, it went from 0.8 to 1.9 N/m with the mesh and the thickness.", "The cut breaks 33.6 Sc–Ir (2.78 Å), 16.8 Ir–Ir (3.21 Å) and 16.8 Sc–Sc (3.21 Å) bonds per nm², for the two new faces together.", "The slab's two sides differ, so its energy and stress are their means, and any pair of numbers is in the order of the terminations.", "The slab is bare and stoichiometric. A learned potential (PET-OMat) chose its cut and starting positions, from which r²SCAN relaxed it, with its middle held. A reconstruction may have been missed, and no other thickness was tried.", "The values leave out spin–orbit coupling."], "values": {"mean_surface_energy_J_per_m2": 2.38, "work_function_eV": [4.42, 2.99], "mean_tensile_surface_stress_averaged_over_directions_N_per_m": 2.0, "outer_atoms_move_out_from_slab_middle_A": [{"Ir": -0.32}, {"Sc": -0.08}]}, "structure": {"cell": {"a": 3.212}, "sites": [["Sc", "1a", 0, 0, 0], ["Ir", "1b", 0.5, 0.5, 0.5]], "relaxed_in": "r²SCAN", "starting_structure": "a measured one from the Crystallography Open Database", "slab": {"atoms": 16, "thickness_A": 14.8, "surface_cell": {"a": 4.54, "b": 4.54, "gamma": 60.0}}}, "ground_state": {"method": "r²SCAN", "program": "dft", "energy_above_hull_meV_per_atom": 0, "magnetic_order": "none"}, "notes_on_the_results": {"notes": ["Another cut of this face gives 2.32 J/m²."]}, "run_times": {"this_property": ["The learned potential PET-OMat, first guess at the structure, which DFT may not use (2 atoms): 15 s on 4 vCPUs (AMD EPYC).", "The learned potential PET-OMat, screening and relaxations of candidate slabs, 3 runs (at most 112 atoms): from 20 s (1 face) to 50 s (7 faces) on 16 vCPUs, summing to 91 s.", "r²SCAN relaxation in a fixed cell (14 atoms, 96 k-points, cell with vacuum, 5 steps): 60 s on 4 vCPUs (Intel Xeon Platinum 8488C).", "r²SCAN relaxation in a fixed cell, 5 runs (cell with vacuum): from 13 s (10 atoms, 144 k-points, 4 steps) to 49 s (32 atoms, 40 k-points, 5 steps) on 16 vCPUs (AMD EPYC), summing to 1.9 min.", "r²SCAN single point, 4 runs (cell with vacuum): from 16 s (14 atoms, 204 k-points) to 50 s (32 atoms, 84 k-points) on 16 vCPUs (AMD EPYC), summing to 1.7 min.", "r²SCAN single point, 7 runs: from 10 s (2 atoms, 6,069 k-points) to 49 s (16 atoms, 144 k-points, cell with vacuum) on 4 vCPUs, summing to 2.7 min.", "Together these used 98 vCPU-minutes.", "These runs were for 6 cuts of its faces together."]}}